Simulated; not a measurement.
{"material": "amorphous Ga₀.₆Sc₀.₄O₁.₅ on GaN", "family": "amorphous insulators on GaN and silicon carbide", "design": {"channel": "GaN", "host": "Ga", "guest": "Sc", "share": 0.4, "nitrogen": 0}, "what": "one periodic stack of amorphous Ga₀.₆Sc₀.₄O₁.₅ and GaN(0001), with two interfaces", "formula": "Ga150Sc20H18N120O84", "method": "Quenched from the melt with the learned potential PET-MAD, and partly relaxed in r²SCAN with the channel's inner planes held. The barriers use this stack's line-up, HSE06 edges for the channel, and dielectric-dependent PBE0 edges for the vibrating glass. The channel is two mirrored halves, whose backs are capped with hydrogen and face each other across a gap.", "check_against_measurements": {"summary": "Barriers for holes were compared with 18 photoemission values from three groups, mostly of simple oxides on GaN. A change of insulator within one group's values was 0.63 eV off, against 1.03 eV for predicting no change, but among the metal oxides alone it was hardly better than predicting no change. Barriers for electrons failed the same check (1.6 eV off, no better than no change), and oxynitrides, the interface's own dipole and the other properties are unchecked.", "properties": {"barrier for holes": {"bar": "missed, with an error in a change of 0.63 eV, where 0.5 was allowed and predicting no change gives 1.03", "least_change_taken_as_resolved": "0.65 eV"}}, "failed": {"barrier for electrons": "an error in a change of 1.63 eV, against a bar of 0.50 and 1.60 for predicting no change"}}, "known_limit": "Against 12 measured cases on GaN and SiC, ten of this method's conduction edges were within about 0.8 eV, as often high as low. MgO's was about 3 eV too low, and that of an oxide of Al and Ti 1.5 eV too high. So a change in the barrier for electrons between insulators was no better than predicting none.", "caveats": ["By our own rule, a cell is partly crystallised if its cations' strongest Bragg peak is over half a perfect crystal's. Glassy ones have 0.15 to 0.4 of it, and some lie between.", "The hybrid's gaps of these glasses can miss those of real films by about 2 eV either way. Silica's is 9.9 eV against a measured 8.9 (Afanas'ev and Stesmans, 2000), and MgO's barriers on GaN are 2.3 eV for holes and 0.1 for electrons, against a measured 1.2 and 2.8 (Supardan and colleagues, 2019)."], "against_photoemission": "This very pair wasn't compared. In the check's Ga₂O₃ on GaN, the insulator's conduction edge over the channel's valence edge is 0.38 eV below one group's measured value, and the barrier for holes is within 0.1 eV of one group's measured value. This design may miss by another amount.", "quench_ps": 13.8, "partly_crystallised": false, "strongest_bragg_peak_of_the_cations": 0.251, "barriers_ev": {"electrons": 1.215, "holes": 0.982}, "r2scan_gap_at_one_k_point_ev": 2.111, "largest_force_left_ev_angstrom": 0.2, "structure_from_learned_potential": {"lattice_angstrom": [[9.567, 5.524, 0.0], [-9.567, 5.524, 0.0], [0.0, 0.0, 46.614]], "sites_fractional": [["Ga", 0.999, 0.5027, 0.5999], ["Ga", 0.1718, 0.8289, 0.6019], ["Ga", 0.0028, 0.9971, 0.6022], ["Ga", 0.1712, 0.3335, 0.6021], ["Ga", 0.3386, 0.6659, 0.6016], ["Ga", 0.3312, 0.162, 0.5986], ["Ga", 0.5013, 0.4989, 0.6007], ["Ga", 0.6683, 0.8339, 0.6029], ["Ga", 0.5047, 0.0042, 0.6028], ["Ga", 0.6712, 0.3348, 0.6034], ["Ga", 0.8344, 0.6691, 0.6041], ["Ga", 0.8396, 0.1678, 0.602], ["N", 0.1715, 0.6648, 0.5874], ["N", 0.3369, 0.997, 0.5877], ["N", 0.165, 0.1649, 0.5871], ["N", 0.3348, 0.4985, 0.5874], ["N", 0.5031, 0.8365, 0.5888], ["N", 0.503, 0.3315, 0.5885], ["N", 0.6673, 0.6684, 0.5886], ["N", 0.835, 0.9978, 0.5886], ["N", 0.6728, 0.1696, 0.5886], ["N", 0.8308, 0.5021, 0.5881], ["N", 0.005, 0.8315, 0.5889], ["N", 0.0037, 0.3354, 0.5888], ["Ga", 0.1677, 0.6668, 0.5459], ["Ga", 0.3339, 0.9988, 0.546], ["Ga", 0.1657, 0.1663, 0.5457], ["Ga", 0.3332, 0.4997, 0.5459], ["Ga", 0.5007, 0.834, 0.5467], ["Ga", 0.5013, 0.3336, 0.5463], ["Ga", 0.6673, 0.6675, 0.5467], ["Ga", 0.8333, 0.9993, 0.5465], ["Ga", 0.6674, 0.1673, 0.5467], ["Ga", 0.8321, 0.5005, 0.5464], ["Ga", 0.0005, 0.8328, 0.5468], ["Ga", 0.0006, 0.3333, 0.5464], ["N", 0.0, 0.5, 0.5325], ["N", 0.1667, 0.8333, 0.5325], ["N", 0.0, 0.0, 0.5325], ["N", 0.1667, 0.3333, 0.5325], ["N", 0.3333, 0.6667, 0.5325], ["N", 0.3333, 0.1667, 0.5325], ["N", 0.5, 0.5, 0.5325], ["N", 0.6667, 0.8333, 0.5325], ["N", 0.5, 0.0, 0.5325], ["N", 0.6667, 0.3333, 0.5325], ["N", 0.8333, 0.6667, 0.5325], ["N", 0.8333, 0.1667, 0.5325], ["Ga", 0.0, 0.5, 0.4905], ["Ga", 0.1667, 0.8333, 0.4905], ["Ga", 0.0, 0.0, 0.4905], ["Ga", 0.1667, 0.3333, 0.4905], ["Ga", 0.3333, 0.6667, 0.4905], ["Ga", 0.3333, 0.1667, 0.4905], ["Ga", 0.5, 0.5, 0.4905], ["Ga", 0.6667, 0.8333, 0.4905], ["Ga", 0.5, 0.0, 0.4905], ["Ga", 0.6667, 0.3333, 0.4905], ["Ga", 0.8333, 0.6667, 0.4905], ["Ga", 0.8333, 0.1667, 0.4905], ["N", 0.1667, 0.6667, 0.4767], ["N", 0.3333, 1.0, 0.4767], ["N", 0.1667, 0.1667, 0.4767], ["N", 0.3333, 0.5, 0.4767], ["N", 0.5, 0.8333, 0.4767], ["N", 0.5, 0.3333, 0.4767], ["N", 0.6667, 0.6667, 0.4767], ["N", 0.8333, 1.0, 0.4767], ["N", 0.6667, 0.1667, 0.4767], ["N", 0.8333, 0.5, 0.4767], ["N", 0.0, 0.8333, 0.4767], ["N", 1.0, 0.3333, 0.4767], ["Ga", 0.1667, 0.6667, 0.4348], ["Ga", 0.3333, 1.0, 0.4348], ["Ga", 0.1667, 0.1667, 0.4348], ["Ga", 0.3333, 0.5, 0.4348], ["Ga", 0.5, 0.8333, 0.4348], ["Ga", 0.5, 0.3333, 0.4348], ["Ga", 0.6667, 0.6667, 0.4348], ["Ga", 0.8333, 1.0, 0.4348], ["Ga", 0.6667, 0.1667, 0.4348], ["Ga", 0.8333, 0.5, 0.4348], ["Ga", 0.0, 0.8333, 0.4348], ["Ga", 1.0, 0.3333, 0.4348], ["N", 0.0, 0.5, 0.421], ["N", 0.1667, 0.8333, 0.421], ["N", 0.0, 0.0, 0.421], ["N", 0.1667, 0.3333, 0.421], ["N", 0.3333, 0.6667, 0.421], ["N", 0.3333, 0.1667, 0.421], ["N", 0.5, 0.5, 0.421], ["N", 0.6667, 0.8333, 0.421], ["N", 0.5, 0.0, 0.421], ["N", 0.6667, 0.3333, 0.421], ["N", 0.8333, 0.6667, 0.421], ["N", 0.8333, 0.1667, 0.421], ["Ga", 0.0, 0.5, 0.379], ["Ga", 0.1667, 0.8333, 0.379], ["Ga", 0.0, 0.0, 0.379], ["Ga", 0.1667, 0.3333, 0.379], ["Ga", 0.3333, 0.6667, 0.379], ["Ga", 0.3333, 0.1667, 0.379], ["Ga", 0.5, 0.5, 0.379], ["Ga", 0.6667, 0.8333, 0.379], ["Ga", 0.5, 0.0, 0.379], ["Ga", 0.6667, 0.3333, 0.379], ["Ga", 0.8333, 0.6667, 0.379], ["Ga", 0.8333, 0.1667, 0.379], ["N", 0.1667, 0.6667, 0.3653], ["N", 0.3333, 1.0, 0.3653], ["N", 0.1667, 0.1667, 0.3653], ["N", 0.3333, 0.5, 0.3653], ["N", 0.5, 0.8333, 0.3653], ["N", 0.5, 0.3333, 0.3653], ["N", 0.6667, 0.6667, 0.3653], ["N", 0.8333, 1.0, 0.3653], ["N", 0.6667, 0.1667, 0.3653], ["N", 0.8333, 0.5, 0.3653], ["N", 0.0, 0.8333, 0.3653], ["N", 1.0, 0.3333, 0.3653], ["H", 0.3333, 1.0, 0.3434], ["H", 0.1667, 0.1667, 0.3434], ["H", 0.3333, 0.5, 0.3434], ["H", 0.5, 0.8333, 0.3434], ["H", 0.6667, 0.6667, 0.3434], ["H", 0.6667, 0.1667, 0.3434], ["H", 0.8333, 0.5, 0.3434], ["H", 0.0, 0.8333, 0.3434], ["H", 1.0, 0.3333, 0.3434], ["Ga", 0.9962, 0.4983, 0.9994], ["Ga", 0.1658, 0.8308, 0.0012], ["Ga", 0.9984, 0.9959, 0.0017], ["Ga", 0.1664, 0.3288, 0.9994], ["Ga", 0.3298, 0.6649, 0.0008], ["Ga", 0.3351, 0.1639, 0.0007], ["Ga", 0.4973, 0.4967, 0.0021], ["Ga", 0.6633, 0.828, 0.9992], ["Ga", 0.5029, 0.9999, 0.0018], ["Ga", 0.6677, 0.3327, 0.0002], ["Ga", 0.8294, 0.6635, 0.0024], ["Ga", 0.8373, 0.1638, 0.9969], ["N", 0.1636, 0.6635, 0.0142], ["N", 0.3337, 0.9974, 0.0139], ["N", 0.1672, 0.163, 0.0141], ["N", 0.3291, 0.4976, 0.0137], ["N", 0.499, 0.8307, 0.0138], ["N", 0.5003, 0.331, 0.0145], ["N", 0.6624, 0.6643, 0.0145], ["N", 0.8292, 0.9943, 0.0132], ["N", 0.6722, 0.1669, 0.0132], ["N", 0.8313, 0.4974, 0.0144], ["N", 0.9992, 0.8305, 0.0148], ["N", 0.0011, 0.3327, 0.0124], ["Ga", 0.1659, 0.6658, 0.0558], ["Ga", 0.3333, 0.9997, 0.056], ["Ga", 0.167, 0.1665, 0.0559], ["Ga", 0.3321, 0.4995, 0.0558], ["Ga", 0.5002, 0.8328, 0.0558], ["Ga", 0.5005, 0.333, 0.0561], ["Ga", 0.6662, 0.667, 0.0562], ["Ga", 0.8323, 0.9995, 0.0553], ["Ga", 0.6686, 0.1673, 0.0553], ["Ga", 0.8333, 0.4993, 0.056], ["Ga", 0.0002, 0.8332, 0.0563], ["Ga", 1.0, 0.3331, 0.0548], ["N", 0.0, 0.5, 0.0694], ["N", 0.1667, 0.8333, 0.0694], ["N", 0.0, 0.0, 0.0694], ["N", 0.1667, 0.3333, 0.0694], ["N", 0.3333, 0.6667, 0.0694], ["N", 0.3333, 0.1667, 0.0694], ["N", 0.5, 0.5, 0.0694], ["N", 0.6667, 0.8333, 0.0694], ["N", 0.5, 0.0, 0.0694], ["N", 0.6667, 0.3333, 0.0694], ["N", 0.8333, 0.6667, 0.0694], ["N", 0.8333, 0.1667, 0.0694], ["Ga", 0.0, 0.5, 0.1114], ["Ga", 0.1667, 0.8333, 0.1114], ["Ga", 0.0, 0.0, 0.1114], ["Ga", 0.1667, 0.3333, 0.1114], ["Ga", 0.3333, 0.6667, 0.1114], ["Ga", 0.3333, 0.1667, 0.1114], ["Ga", 0.5, 0.5, 0.1114], ["Ga", 0.6667, 0.8333, 0.1114], ["Ga", 0.5, 0.0, 0.1114], ["Ga", 0.6667, 0.3333, 0.1114], ["Ga", 0.8333, 0.6667, 0.1114], ["Ga", 0.8333, 0.1667, 0.1114], ["N", 0.1667, 0.6667, 0.1252], ["N", 0.3333, 1.0, 0.1252], ["N", 0.1667, 0.1667, 0.1252], ["N", 0.3333, 0.5, 0.1252], ["N", 0.5, 0.8333, 0.1252], ["N", 0.5, 0.3333, 0.1252], ["N", 0.6667, 0.6667, 0.1252], ["N", 0.8333, 1.0, 0.1252], ["N", 0.6667, 0.1667, 0.1252], ["N", 0.8333, 0.5, 0.1252], ["N", 0.0, 0.8333, 0.1252], ["N", 1.0, 0.3333, 0.1252], ["Ga", 0.1667, 0.6667, 0.1671], ["Ga", 0.3333, 1.0, 0.1671], ["Ga", 0.1667, 0.1667, 0.1671], ["Ga", 0.3333, 0.5, 0.1671], ["Ga", 0.5, 0.8333, 0.1671], ["Ga", 0.5, 0.3333, 0.1671], ["Ga", 0.6667, 0.6667, 0.1671], ["Ga", 0.8333, 1.0, 0.1671], ["Ga", 0.6667, 0.1667, 0.1671], ["Ga", 0.8333, 0.5, 0.1671], ["Ga", 0.0, 0.8333, 0.1671], ["Ga", 1.0, 0.3333, 0.1671], ["N", 0.0, 0.5, 0.1809], ["N", 0.1667, 0.8333, 0.1809], ["N", 0.0, 0.0, 0.1809], ["N", 0.1667, 0.3333, 0.1809], ["N", 0.3333, 0.6667, 0.1809], ["N", 0.3333, 0.1667, 0.1809], ["N", 0.5, 0.5, 0.1809], ["N", 0.6667, 0.8333, 0.1809], ["N", 0.5, 0.0, 0.1809], ["N", 0.6667, 0.3333, 0.1809], ["N", 0.8333, 0.6667, 0.1809], ["N", 0.8333, 0.1667, 0.1809], ["Ga", 0.0, 0.5, 0.2229], ["Ga", 0.1667, 0.8333, 0.2229], ["Ga", 0.0, 0.0, 0.2229], ["Ga", 0.1667, 0.3333, 0.2229], ["Ga", 0.3333, 0.6667, 0.2229], ["Ga", 0.3333, 0.1667, 0.2229], ["Ga", 0.5, 0.5, 0.2229], ["Ga", 0.6667, 0.8333, 0.2229], ["Ga", 0.5, 0.0, 0.2229], ["Ga", 0.6667, 0.3333, 0.2229], ["Ga", 0.8333, 0.6667, 0.2229], ["Ga", 0.8333, 0.1667, 0.2229], ["N", 0.1667, 0.6667, 0.2366], ["N", 0.3333, 1.0, 0.2366], ["N", 0.1667, 0.1667, 0.2366], ["N", 0.3333, 0.5, 0.2366], ["N", 0.5, 0.8333, 0.2366], ["N", 0.5, 0.3333, 0.2366], ["N", 0.6667, 0.6667, 0.2366], ["N", 0.8333, 1.0, 0.2366], ["N", 0.6667, 0.1667, 0.2366], ["N", 0.8333, 0.5, 0.2366], ["N", 0.0, 0.8333, 0.2366], ["N", 1.0, 0.3333, 0.2366], ["H", 0.3333, 1.0, 0.2585], ["H", 0.1667, 0.1667, 0.2585], ["H", 0.3333, 0.5, 0.2585], ["H", 0.5, 0.8333, 0.2585], ["H", 0.6667, 0.6667, 0.2585], ["H", 0.6667, 0.1667, 0.2585], ["H", 0.8333, 0.5, 0.2585], ["H", 0.0, 0.8333, 0.2585], ["H", 1.0, 0.3333, 0.2585], ["O", 0.12, 0.9358, 0.6874], ["O", 0.6637, 0.704, 0.7007], ["O", 0.4833, 0.2642, 0.791], ["O", 0.3335, 0.2769, 0.7495], ["O", 0.1401, 0.6379, 0.9057], ["O", 0.4662, 0.8142, 0.8539], ["Sc", 0.0177, 0.1546, 0.6642], ["O", 0.9897, 0.5258, 0.9603], ["O", 0.1665, 0.421, 0.9015], ["O", 0.8253, 0.6879, 0.6425], ["Ga", 0.9894, 0.0212, 0.8746], ["O", 0.7555, 0.8937, 0.7526], ["O", 0.6775, 0.4988, 0.7499], ["O", 0.321, 0.1445, 0.6379], ["Ga", 0.7878, 0.1492, 0.8387], ["Sc", 0.0181, 0.592, 0.7194], ["Ga", 0.6028, 0.7442, 0.7352], ["O", 0.5952, 0.5364, 0.8051], ["Ga", 0.5987, 0.6368, 0.9381], ["O", 0.3469, 0.6554, 0.6412], ["O", 0.6709, 0.3322, 0.9603], ["O", 0.513, 0.0074, 0.9617], ["Ga", 0.5102, 0.432, 0.7717], ["O", 0.2096, 0.8245, 0.6413], ["O", 0.028, 0.8898, 0.8585], ["Ga", 0.01, 0.1456, 0.9426], ["O", 0.4829, 0.8311, 0.7373], ["Ga", 0.5294, 0.4981, 0.8853], ["O", 0.492, 0.6327, 0.9069], ["O", 0.4707, 0.4201, 0.6951], ["O", 0.8875, 0.9926, 0.6913], ["O", 0.4784, 0.4894, 0.9627], ["Ga", 0.1978, 0.9445, 0.8369], ["O", 0.0051, 0.4629, 0.6883], ["O", 0.8774, 0.618, 0.6937], ["O", 0.2368, 0.8783, 0.876], ["O", 0.6253, 0.4198, 0.8622], ["Sc", 0.6704, 0.5143, 0.7073], ["O", 0.8236, 0.3867, 0.9032], ["O", 0.3204, 0.694, 0.9612], ["O", 0.8693, 0.1568, 0.959], ["Ga", 0.3474, 0.3241, 0.9444], ["Sc", 0.7582, 0.5904, 0.8341], ["O", 0.0658, 0.4389, 0.7963], ["O", 0.0003, 0.7075, 0.7558], ["Ga", 0.7711, 0.2343, 0.7188], ["O", 0.3769, 0.3284, 0.9064], ["O", 0.1786, 0.313, 0.6415], ["Ga", 0.4952, 0.9971, 0.7539], ["Sc", 0.0148, 0.4417, 0.8827], ["Ga", 0.9864, 0.8237, 0.9476], ["O", 0.9527, 0.282, 0.8532], ["O", 0.4024, 0.1187, 0.6866], ["O", 0.3688, 0.4661, 0.8622], ["O", 0.002, 0.9944, 0.6418], ["Ga", 0.6581, 0.8448, 0.8604], ["Sc", 0.4399, 0.9817, 0.8784], ["O", 0.3609, 0.5915, 0.6946], ["O", 0.5219, 0.1578, 0.9064], ["O", 0.8899, 0.4253, 0.7471], ["O", 0.4821, 0.9778, 0.7943], ["Sc", 0.5525, 0.1656, 0.8155], ["Ga", 0.2642, 0.9856, 0.6609], ["Ga", 0.907, 0.0282, 0.7295], ["Ga", 0.2475, 0.5197, 0.7801], ["Ga", 0.3234, 0.6921, 0.721], ["Ga", 0.5237, 0.1688, 0.9449], ["O", 0.9473, 0.5976, 0.8587], ["O", 0.6521, 0.8397, 0.6443], ["Ga", 0.6604, 0.296, 0.8824], ["O", 0.4869, 0.4899, 0.6404], ["O", 0.8574, 0.5318, 0.8061], ["O", 0.6698, 0.094, 0.6905], ["O", 0.7078, 0.3415, 0.6974], ["O", 0.4341, 0.8427, 0.9082], ["Ga", 0.3845, 0.8228, 0.8174], ["O", 0.2061, 0.7318, 0.7015], ["O", 0.6605, 0.5368, 0.9165], ["O", 0.9991, 0.539, 0.6383], ["O", 0.1747, 0.0063, 0.7979], ["O", 0.536, 0.0331, 0.6427], ["Ga", 0.0313, 0.8706, 0.7735], ["Ga", 0.4873, 0.8413, 0.944], ["Ga", 0.5817, 0.187, 0.6708], ["O", 0.1784, 0.2927, 0.9603], ["O", 0.211, 0.5309, 0.7425], ["O", 0.6406, 0.1482, 0.8588], ["Ga", 0.3176, 0.1341, 0.7748], ["O", 0.3396, 0.0216, 0.747], ["Sc", 0.2354, 0.0831, 0.7162], ["O", 0.3838, 0.6736, 0.8002], ["O", 0.0761, 0.1285, 0.9082], ["O", 0.1467, 0.8212, 0.9611], ["O", 0.6911, 0.339, 0.644], ["Sc", 0.8858, 0.2738, 0.7741], ["O", 0.0534, 0.0029, 0.7445], ["O", 0.8193, 0.6747, 0.9632], ["O", 0.8525, 0.1541, 0.6421], ["O", 0.2909, 0.4008, 0.801], ["O", 0.9591, 0.1512, 0.7962], ["O", 0.8867, 0.8133, 0.7999], ["Sc", 0.3203, 0.6316, 0.8865], ["Sc", 0.9102, 0.8274, 0.6726], ["Sc", 0.5119, 0.6489, 0.6645], ["O", 0.7247, 0.9631, 0.8282], ["Sc", 0.0548, 0.5849, 0.8239], ["O", 0.6372, 0.6714, 0.8533], ["Ga", 0.1534, 0.6665, 0.9441], ["O", 0.197, 0.2325, 0.6951], ["O", 0.1322, 0.1805, 0.8543], ["Ga", 0.0559, 0.7487, 0.8828], ["Sc", 0.3462, 0.3097, 0.6609], ["O", 0.6193, 0.7954, 0.959], ["O", 0.2004, 0.7866, 0.819], ["Sc", 0.4515, 0.5608, 0.825], ["O", 0.952, 0.7246, 0.9151], ["Ga", 0.8572, 0.465, 0.6665], ["Ga", 0.2197, 0.3017, 0.8856], ["Sc", 0.8128, 0.5091, 0.9341], ["Sc", 0.8229, 0.945, 0.7942], ["O", 0.3882, 0.0649, 0.8414], ["Ga", 0.8413, 0.5409, 0.7679], ["O", 0.9142, 0.1985, 0.7341], ["O", 0.6651, 0.1539, 0.7515], ["Sc", 0.1023, 0.2927, 0.8231], ["O", 0.1723, 0.5523, 0.8526], ["O", 0.7559, 0.2296, 0.8071], ["O", 0.8053, 0.9587, 0.8831], ["O", 0.0009, 0.9849, 0.9615], ["Ga", 0.6865, 0.0112, 0.6575], ["O", 0.37, 0.1799, 0.9609], ["Sc", 0.3196, 0.4157, 0.7206], ["Sc", 0.1787, 0.6322, 0.6621], ["O", 0.4753, 0.5654, 0.7502]]}, "structure_after_r2scan": {"lattice_angstrom": [[9.567, 5.524, 0.0], [-9.567, 5.524, 0.0], [0.0, 0.0, 46.614]], "sites_fractional": [["Ga", 0.0015, 0.4997, 0.5984], ["Ga", 0.1704, 0.8279, 0.6022], ["Ga", 0.9992, 0.9947, 0.6015], ["Ga", 0.1686, 0.331, 0.6015], ["Ga", 0.3355, 0.665, 0.6013], ["Ga", 0.3287, 0.1602, 0.5987], ["Ga", 0.4993, 0.4982, 0.6015], ["Ga", 0.6659, 0.8335, 0.6038], ["Ga", 0.5025, 0.0024, 0.603], ["Ga", 0.6677, 0.3307, 0.6022], ["Ga", 0.8355, 0.6631, 0.6044], ["Ga", 0.8372, 0.1657, 0.6015], ["N", 0.1711, 0.6662, 0.5868], ["N", 0.3353, 0.9958, 0.5878], ["N", 0.1626, 0.1622, 0.5868], ["N", 0.3336, 0.4977, 0.5874], ["N", 0.5021, 0.8353, 0.5889], ["N", 0.5, 0.3306, 0.5885], ["N", 0.6693, 0.6677, 0.59], ["N", 0.8319, 0.9957, 0.5883], ["N", 0.6701, 0.1664, 0.5883], ["N", 0.8307, 0.4981, 0.5876], ["N", 0.0023, 0.8283, 0.5891], ["N", 0.002, 0.331, 0.5877], ["Ga", 0.1681, 0.6675, 0.5457], ["Ga", 0.3338, 0.9986, 0.5461], ["Ga", 0.1654, 0.1661, 0.5457], ["Ga", 0.333, 0.4997, 0.5461], ["Ga", 0.5007, 0.8341, 0.5468], ["Ga", 0.5007, 0.3336, 0.5463], ["Ga", 0.6677, 0.6677, 0.5473], ["Ga", 0.8327, 0.999, 0.5465], ["Ga", 0.6671, 0.1667, 0.5465], ["Ga", 0.8322, 0.5002, 0.5462], ["Ga", 0.0003, 0.8323, 0.5469], ["Ga", 0.0003, 0.3325, 0.546], ["N", 0.0, 0.5, 0.5325], ["N", 0.1667, 0.8333, 0.5325], ["N", 0.0, 0.0, 0.5325], ["N", 0.1667, 0.3333, 0.5325], ["N", 0.3333, 0.6667, 0.5325], ["N", 0.3333, 0.1667, 0.5325], ["N", 0.5, 0.5, 0.5325], ["N", 0.6667, 0.8333, 0.5325], ["N", 0.5, 0.0, 0.5325], ["N", 0.6667, 0.3333, 0.5325], ["N", 0.8333, 0.6667, 0.5325], ["N", 0.8333, 0.1667, 0.5325], ["Ga", 0.0, 0.5, 0.4905], ["Ga", 0.1667, 0.8333, 0.4905], ["Ga", 0.0, 0.0, 0.4905], ["Ga", 0.1667, 0.3333, 0.4905], ["Ga", 0.3333, 0.6667, 0.4905], ["Ga", 0.3333, 0.1667, 0.4905], ["Ga", 0.5, 0.5, 0.4905], ["Ga", 0.6667, 0.8333, 0.4905], ["Ga", 0.5, 0.0, 0.4905], ["Ga", 0.6667, 0.3333, 0.4905], ["Ga", 0.8333, 0.6667, 0.4905], ["Ga", 0.8333, 0.1667, 0.4905], ["N", 0.1667, 0.6667, 0.4767], ["N", 0.3333, 1.0, 0.4767], ["N", 0.1667, 0.1667, 0.4767], ["N", 0.3333, 0.5, 0.4767], ["N", 0.5, 0.8333, 0.4767], ["N", 0.5, 0.3333, 0.4767], ["N", 0.6667, 0.6667, 0.4767], ["N", 0.8333, 1.0, 0.4767], ["N", 0.6667, 0.1667, 0.4767], ["N", 0.8333, 0.5, 0.4767], ["N", 0.0, 0.8333, 0.4767], ["N", 1.0, 0.3333, 0.4767], ["Ga", 0.1667, 0.6667, 0.4348], ["Ga", 0.3333, 1.0, 0.4348], ["Ga", 0.1667, 0.1667, 0.4348], ["Ga", 0.3333, 0.5, 0.4348], ["Ga", 0.5, 0.8333, 0.4348], ["Ga", 0.5, 0.3333, 0.4348], ["Ga", 0.6667, 0.6667, 0.4348], ["Ga", 0.8333, 1.0, 0.4348], ["Ga", 0.6667, 0.1667, 0.4348], ["Ga", 0.8333, 0.5, 0.4348], ["Ga", 0.0, 0.8333, 0.4348], ["Ga", 1.0, 0.3333, 0.4348], ["N", 0.0, 0.5, 0.421], ["N", 0.1667, 0.8333, 0.421], ["N", 0.0, 0.0, 0.421], ["N", 0.1667, 0.3333, 0.421], ["N", 0.3333, 0.6667, 0.421], ["N", 0.3333, 0.1667, 0.421], ["N", 0.5, 0.5, 0.421], ["N", 0.6667, 0.8333, 0.421], ["N", 0.5, 0.0, 0.421], ["N", 0.6667, 0.3333, 0.421], ["N", 0.8333, 0.6667, 0.421], ["N", 0.8333, 0.1667, 0.421], ["Ga", 0.0, 0.5, 0.379], ["Ga", 0.1667, 0.8333, 0.379], ["Ga", 0.0, 0.0, 0.379], ["Ga", 0.1667, 0.3333, 0.379], ["Ga", 0.3333, 0.6667, 0.379], ["Ga", 0.3333, 0.1667, 0.379], ["Ga", 0.5, 0.5, 0.379], ["Ga", 0.6667, 0.8333, 0.379], ["Ga", 0.5, 0.0, 0.379], ["Ga", 0.6667, 0.3333, 0.379], ["Ga", 0.8333, 0.6667, 0.379], ["Ga", 0.8333, 0.1667, 0.379], ["N", 0.1667, 0.6667, 0.3653], ["N", 0.3333, 1.0, 0.3653], ["N", 0.1667, 0.1667, 0.3653], ["N", 0.3333, 0.5, 0.3653], ["N", 0.5, 0.8333, 0.3653], ["N", 0.5, 0.3333, 0.3653], ["N", 0.6667, 0.6667, 0.3653], ["N", 0.8333, 1.0, 0.3653], ["N", 0.6667, 0.1667, 0.3653], ["N", 0.8333, 0.5, 0.3653], ["N", 0.0, 0.8333, 0.3653], ["N", 1.0, 0.3333, 0.3653], ["H", 0.3333, 1.0, 0.3434], ["H", 0.1667, 0.1667, 0.3434], ["H", 0.3333, 0.5, 0.3434], ["H", 0.5, 0.8333, 0.3434], ["H", 0.6667, 0.6667, 0.3434], ["H", 0.6667, 0.1667, 0.3434], ["H", 0.8333, 0.5, 0.3434], ["H", 0.0, 0.8333, 0.3434], ["H", 1.0, 0.3333, 0.3434], ["Ga", 0.9968, 0.5026, 0.999], ["Ga", 0.1662, 0.835, 0.0011], ["Ga", 0.9989, 0.0004, 0.0016], ["Ga", 0.1671, 0.3332, 0.9996], ["Ga", 0.3308, 0.6697, 0.0003], ["Ga", 0.3356, 0.1677, 0.0003], ["Ga", 0.4978, 0.5004, 0.0022], ["Ga", 0.6638, 0.8326, 0.9993], ["Ga", 0.5033, 0.0043, 0.0013], ["Ga", 0.6684, 0.3369, 0.0], ["Ga", 0.8298, 0.6679, 0.0024], ["Ga", 0.8374, 0.1682, 0.9968], ["N", 0.1644, 0.6675, 0.014], ["N", 0.3343, 0.0014, 0.0138], ["N", 0.1683, 0.1669, 0.014], ["N", 0.3298, 0.5022, 0.0137], ["N", 0.4995, 0.8352, 0.0137], ["N", 0.5007, 0.3345, 0.0145], ["N", 0.6628, 0.6683, 0.0146], ["N", 0.8301, 0.9987, 0.0132], ["N", 0.6724, 0.1707, 0.0131], ["N", 0.8322, 0.5016, 0.0143], ["N", 0.9997, 0.8346, 0.0147], ["N", 0.0016, 0.3368, 0.0124], ["Ga", 0.1659, 0.6662, 0.0557], ["Ga", 0.3334, 0.0003, 0.0558], ["Ga", 0.1673, 0.167, 0.0558], ["Ga", 0.332, 0.5001, 0.0557], ["Ga", 0.5001, 0.8334, 0.0557], ["Ga", 0.5005, 0.3333, 0.056], ["Ga", 0.6661, 0.6674, 0.0562], ["Ga", 0.8322, 0.0, 0.0552], ["Ga", 0.6686, 0.1677, 0.0552], ["Ga", 0.8333, 0.4998, 0.0559], ["Ga", 0.0002, 0.8337, 0.0562], ["Ga", 1.0, 0.3337, 0.0547], ["N", 0.0, 0.5, 0.0694], ["N", 0.1667, 0.8333, 0.0694], ["N", 0.0, 0.0, 0.0694], ["N", 0.1667, 0.3333, 0.0694], ["N", 0.3333, 0.6667, 0.0694], ["N", 0.3333, 0.1667, 0.0694], ["N", 0.5, 0.5, 0.0694], ["N", 0.6667, 0.8333, 0.0694], ["N", 0.5, 0.0, 0.0694], ["N", 0.6667, 0.3333, 0.0694], ["N", 0.8333, 0.6667, 0.0694], ["N", 0.8333, 0.1667, 0.0694], ["Ga", 0.0, 0.5, 0.1114], ["Ga", 0.1667, 0.8333, 0.1114], ["Ga", 0.0, 0.0, 0.1114], ["Ga", 0.1667, 0.3333, 0.1114], ["Ga", 0.3333, 0.6667, 0.1114], ["Ga", 0.3333, 0.1667, 0.1114], ["Ga", 0.5, 0.5, 0.1114], ["Ga", 0.6667, 0.8333, 0.1114], ["Ga", 0.5, 0.0, 0.1114], ["Ga", 0.6667, 0.3333, 0.1114], ["Ga", 0.8333, 0.6667, 0.1114], ["Ga", 0.8333, 0.1667, 0.1114], ["N", 0.1667, 0.6667, 0.1252], ["N", 0.3333, 1.0, 0.1252], ["N", 0.1667, 0.1667, 0.1252], ["N", 0.3333, 0.5, 0.1252], ["N", 0.5, 0.8333, 0.1252], ["N", 0.5, 0.3333, 0.1252], ["N", 0.6667, 0.6667, 0.1252], ["N", 0.8333, 1.0, 0.1252], ["N", 0.6667, 0.1667, 0.1252], ["N", 0.8333, 0.5, 0.1252], ["N", 0.0, 0.8333, 0.1252], ["N", 1.0, 0.3333, 0.1252], ["Ga", 0.1667, 0.6667, 0.1671], ["Ga", 0.3333, 1.0, 0.1671], ["Ga", 0.1667, 0.1667, 0.1671], ["Ga", 0.3333, 0.5, 0.1671], ["Ga", 0.5, 0.8333, 0.1671], ["Ga", 0.5, 0.3333, 0.1671], ["Ga", 0.6667, 0.6667, 0.1671], ["Ga", 0.8333, 1.0, 0.1671], ["Ga", 0.6667, 0.1667, 0.1671], ["Ga", 0.8333, 0.5, 0.1671], ["Ga", 0.0, 0.8333, 0.1671], ["Ga", 1.0, 0.3333, 0.1671], ["N", 0.0, 0.5, 0.1809], ["N", 0.1667, 0.8333, 0.1809], ["N", 0.0, 0.0, 0.1809], ["N", 0.1667, 0.3333, 0.1809], ["N", 0.3333, 0.6667, 0.1809], ["N", 0.3333, 0.1667, 0.1809], ["N", 0.5, 0.5, 0.1809], ["N", 0.6667, 0.8333, 0.1809], ["N", 0.5, 0.0, 0.1809], ["N", 0.6667, 0.3333, 0.1809], ["N", 0.8333, 0.6667, 0.1809], ["N", 0.8333, 0.1667, 0.1809], ["Ga", 0.0, 0.5, 0.2229], ["Ga", 0.1667, 0.8333, 0.2229], ["Ga", 0.0, 0.0, 0.2229], ["Ga", 0.1667, 0.3333, 0.2229], ["Ga", 0.3333, 0.6667, 0.2229], ["Ga", 0.3333, 0.1667, 0.2229], ["Ga", 0.5, 0.5, 0.2229], ["Ga", 0.6667, 0.8333, 0.2229], ["Ga", 0.5, 0.0, 0.2229], ["Ga", 0.6667, 0.3333, 0.2229], ["Ga", 0.8333, 0.6667, 0.2229], ["Ga", 0.8333, 0.1667, 0.2229], ["N", 0.1667, 0.6667, 0.2366], ["N", 0.3333, 1.0, 0.2366], ["N", 0.1667, 0.1667, 0.2366], ["N", 0.3333, 0.5, 0.2366], ["N", 0.5, 0.8333, 0.2366], ["N", 0.5, 0.3333, 0.2366], ["N", 0.6667, 0.6667, 0.2366], ["N", 0.8333, 1.0, 0.2366], ["N", 0.6667, 0.1667, 0.2366], ["N", 0.8333, 0.5, 0.2366], ["N", 0.0, 0.8333, 0.2366], ["N", 1.0, 0.3333, 0.2366], ["H", 0.3333, 1.0, 0.2585], ["H", 0.1667, 0.1667, 0.2585], ["H", 0.3333, 0.5, 0.2585], ["H", 0.5, 0.8333, 0.2585], ["H", 0.6667, 0.6667, 0.2585], ["H", 0.6667, 0.1667, 0.2585], ["H", 0.8333, 0.5, 0.2585], ["H", 0.0, 0.8333, 0.2585], ["H", 1.0, 0.3333, 0.2585], ["O", 0.1068, 0.9387, 0.6872], ["O", 0.6244, 0.7081, 0.7022], ["O", 0.4722, 0.2777, 0.79], ["O", 0.2978, 0.2652, 0.7474], ["O", 0.1438, 0.656, 0.9058], ["O", 0.4707, 0.8369, 0.8535], ["Sc", 0.0094, 0.1479, 0.6631], ["O", 0.9911, 0.5347, 0.96], ["O", 0.1659, 0.4364, 0.9016], ["O", 0.8403, 0.652, 0.6445], ["Ga", 0.9908, 0.0367, 0.875], ["O", 0.7381, 0.9037, 0.7537], ["O", 0.6671, 0.511, 0.7522], ["O", 0.308, 0.1413, 0.6377], ["Ga", 0.7918, 0.1775, 0.8372], ["Sc", 0.9942, 0.6228, 0.7189], ["Ga", 0.5823, 0.7525, 0.7375], ["O", 0.6002, 0.5599, 0.8071], ["Ga", 0.5999, 0.6458, 0.9389], ["O", 0.3379, 0.6586, 0.6406], ["O", 0.6727, 0.3401, 0.9602], ["O", 0.5145, 0.016, 0.9612], ["Ga", 0.5069, 0.4532, 0.7756], ["O", 0.1977, 0.8227, 0.642], ["O", 0.0262, 0.9042, 0.8584], ["Ga", 0.0107, 0.1548, 0.9429], ["O", 0.4591, 0.8309, 0.7372], ["Ga", 0.5294, 0.5127, 0.8862], ["O", 0.4932, 0.6456, 0.9082], ["O", 0.4506, 0.4336, 0.6951], ["O", 0.8742, 0.9923, 0.6913], ["O", 0.4795, 0.496, 0.9629], ["Ga", 0.1975, 0.9598, 0.837], ["O", 0.9713, 0.4934, 0.6876], ["O", 0.8532, 0.6605, 0.7006], ["O", 0.2398, 0.9001, 0.8762], ["O", 0.6278, 0.4448, 0.8625], ["Sc", 0.6499, 0.5214, 0.7096], ["O", 0.8248, 0.4046, 0.9023], ["O", 0.3225, 0.7036, 0.9608], ["O", 0.8688, 0.1662, 0.9587], ["Ga", 0.3481, 0.3318, 0.9445], ["Sc", 0.7682, 0.6226, 0.8347], ["O", 0.0774, 0.4582, 0.7965], ["O", 0.9931, 0.7164, 0.759], ["Ga", 0.757, 0.2567, 0.7193], ["O", 0.3766, 0.3403, 0.9064], ["O", 0.1704, 0.3065, 0.6406], ["Ga", 0.4774, 0.0028, 0.7527], ["Sc", 0.0174, 0.4613, 0.8826], ["Ga", 0.9865, 0.8327, 0.9478], ["O", 0.9578, 0.3126, 0.8506], ["O", 0.3913, 0.1241, 0.6863], ["O", 0.37, 0.4836, 0.8633], ["O", 0.9846, 0.981, 0.6409], ["Ga", 0.6628, 0.8715, 0.8605], ["Sc", 0.4434, 0.001, 0.8778], ["O", 0.3172, 0.5832, 0.6928], ["O", 0.5274, 0.1755, 0.9058], ["O", 0.8777, 0.4377, 0.7463], ["O", 0.4783, 0.99, 0.793], ["Sc", 0.5529, 0.1805, 0.8127], ["Ga", 0.2545, 0.9855, 0.6616], ["Ga", 0.8876, 0.0335, 0.7295], ["Ga", 0.263, 0.5376, 0.7801], ["Ga", 0.298, 0.6874, 0.7217], ["Ga", 0.5259, 0.1777, 0.9444], ["O", 0.9536, 0.6168, 0.859], ["O", 0.6465, 0.8375, 0.6451], ["Ga", 0.6614, 0.3179, 0.8816], ["O", 0.4805, 0.4918, 0.6409], ["O", 0.8545, 0.5441, 0.8077], ["O", 0.6735, 0.1148, 0.6895], ["O", 0.6833, 0.3557, 0.6973], ["O", 0.4379, 0.8591, 0.9077], ["Ga", 0.3835, 0.8415, 0.8176], ["O", 0.1901, 0.7404, 0.7027], ["O", 0.6606, 0.5462, 0.9172], ["O", 0.0065, 0.5206, 0.6366], ["O", 0.166, 0.0189, 0.7985], ["O", 0.5309, 0.0339, 0.6427], ["Ga", 0.0213, 0.88, 0.7751], ["Ga", 0.4895, 0.8503, 0.9433], ["Ga", 0.5755, 0.1957, 0.6713], ["O", 0.1794, 0.3011, 0.9604], ["O", 0.2007, 0.5254, 0.7435], ["O", 0.6431, 0.1757, 0.8566], ["Ga", 0.3053, 0.1451, 0.7746], ["O", 0.319, 0.0236, 0.7475], ["Sc", 0.2175, 0.0858, 0.7172], ["O", 0.3881, 0.693, 0.801], ["O", 0.0787, 0.1424, 0.9084], ["O", 0.1465, 0.8296, 0.9612], ["O", 0.6831, 0.3381, 0.6424], ["Sc", 0.9032, 0.3001, 0.7732], ["O", 0.0298, 0.0012, 0.7448], ["O", 0.8198, 0.6838, 0.9634], ["O", 0.847, 0.1489, 0.6413], ["O", 0.3042, 0.419, 0.8017], ["O", 0.9671, 0.1718, 0.7953], ["O", 0.8765, 0.8259, 0.8017], ["Sc", 0.322, 0.648, 0.8872], ["Sc", 0.9015, 0.8291, 0.6742], ["Sc", 0.4874, 0.6442, 0.6662], ["O", 0.7325, 0.9907, 0.8285], ["Sc", 0.057, 0.5989, 0.8241], ["O", 0.6407, 0.6978, 0.8541], ["Ga", 0.155, 0.6769, 0.9443], ["O", 0.1813, 0.2318, 0.694], ["O", 0.1311, 0.1975, 0.8548], ["Ga", 0.0603, 0.7672, 0.8832], ["Sc", 0.3375, 0.3091, 0.6613], ["O", 0.6209, 0.8051, 0.9592], ["O", 0.1983, 0.8014, 0.8189], ["Sc", 0.4577, 0.5866, 0.8272], ["O", 0.952, 0.738, 0.9149], ["Ga", 0.8484, 0.49, 0.6592], ["Ga", 0.2199, 0.3177, 0.8862], ["Sc", 0.813, 0.5186, 0.9344], ["Sc", 0.8242, 0.9664, 0.7942], ["O", 0.3905, 0.0743, 0.8395], ["Ga", 0.831, 0.5485, 0.7697], ["O", 0.8988, 0.2066, 0.7338], ["O", 0.6394, 0.1633, 0.7491], ["Sc", 0.1094, 0.3107, 0.8227], ["O", 0.1804, 0.5757, 0.8532], ["O", 0.7568, 0.2434, 0.8037], ["O", 0.8088, 0.9801, 0.8838], ["O", 0.001, 0.9937, 0.9615], ["Ga", 0.6808, 0.0134, 0.6584], ["O", 0.3712, 0.187, 0.9604], ["Sc", 0.2939, 0.4105, 0.7208], ["Sc", 0.1701, 0.6322, 0.6636], ["O", 0.4575, 0.5682, 0.7524]]}, "definitions": "The barrier for holes is the channel's valence edge less the insulator's, and that for electrons is the insulator's conduction edge less the channel's. By our own rule, the glass's valence edge passes over one filled level for every 20 anions, which in oxides usually puts it 0.2 to 0.7 eV under the highest, and with nitrogen can put it further. Its conduction edge passes over up to as many empty levels that are spread over fewer than ten atoms.", "run_times": ["r²SCAN and HSE06 on the channel's crystal (4 atoms): 11 s on 16 vCPUs (Intel Xeon).", "melt, quench and vibrations of the glass with PET-MAD, 6 runs (120 atoms): 2,672 to 3,173 s each on 4 vCPUs (AMD EPYC).", "r²SCAN relaxation of the glass in the DFT code, 6 runs (120 atoms): 121 to 399 s each on 16 vCPUs (AMD EPYC, Intel Xeon).", "levels of the glass in the DFT code, once with HSE06 and twice with dielectric-dependent PBE0, 6 runs (120 atoms): 369 to 924 s each on 16 vCPUs (AMD EPYC, Intel Xeon).", "melt and quench of the insulator on the channel with PET-MAD, 10 runs (302 atoms): 1,100 to 2,052 s each on 16 vCPUs (AMD EPYC, Intel Xeon).", "r²SCAN relaxation of the stack in the DFT code, 10 runs (392 atoms): 289 to 1,591 s each on 16 vCPUs (AMD EPYC, Intel Xeon)."]}